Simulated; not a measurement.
{"formula": "YZnPO", "space_group": "P4/nmm", "property": "electric field gradients and quadrupole couplings", "method": {"name": "r²SCAN", "program": "dft", "known_error": "In our tests on 74 crystals, 83 quadrupole couplings of various elements lay typically 10% from the measured ones, and within 25% four times in five, though small ones can be far off."}, "notes": ["The gradients are for atoms at rest. Vzz is the tensor's principal value of largest size. A coupling is the size of eQVzz/h, for the isotope's tabulated quadrupole moment Q (Stone, IAEA, INDC(NDS)-0833, 2021).", "The remaining notes are on the crystal's structure and ground state.", "The gap in r²SCAN is typically 20 to 30% too narrow, by our tests."], "values": {"sites": {"Y": {"Vzz_1e21_V_per_m2": 8.12, "asymmetry": 0.0}, "Zn": {"Vzz_1e21_V_per_m2": -0.69, "asymmetry": 0.0, "Vzz_axis": "along c", "isotope": "67Zn", "quadrupole_coupling_size_MHz": 2.04, "highest_NQR_line_MHz": 0.613}, "P": {"Vzz_1e21_V_per_m2": -0.29, "asymmetry": 0.0}, "O": {"Vzz_1e21_V_per_m2": 0.9, "asymmetry": 0.0, "isotope": "17O", "quadrupole_coupling_size_MHz": 0.559, "highest_NQR_line_MHz": 0.168}}}, "structure": {"origin_choice": 2, "cell": {"a": 3.882, "c": 8.668}, "sites": [["Y", "2c", 0.25, 0.25, 0.3727], ["Zn", "2a", 0.75, 0.25, 0], ["P", "2c", 0.25, 0.25, 0.8266], ["O", "2b", 0.75, 0.25, 0.5]], "relaxed_in": "r²SCAN", "starting_structure": "a calculated one from the Alexandria database"}, "ground_state": {"method": "r²SCAN", "program": "dft", "energy_above_hull_meV_per_atom": 37, "magnetic_order": "none"}, "notes_on_the_results": {"notes": ["The remaining notes are on the crystal's structure and ground state.", "The crystal lies 37 meV per atom above another structure of this formula, one from the Materials Project in space group R-3m."]}, "run_times": {"this_property": ["r²SCAN single point with electric field gradients (8 atoms, 294 k-points): 7 s on 4 vCPUs (AMD EPYC)."]}}